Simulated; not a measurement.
{"formula": "HfCu5Al7", "space_group": "Imm2", "property": "relaxed structure and formation energy", "method": {"name": "r²SCAN", "program": "dft", "known_error": "On alloys and other crystals with few anions or none in our tests, it missed measured formation enthalpies by 0.05 eV per atom and volumes by 1.5% on average. Its competing phases and elements may have used any of our builds. Put on one zero, their energies agreed within 0.13 meV per atom in nine of ten, but about one magnetic run in fifty ended in another state."}, "notes": ["A learned potential took the relaxation's first steps, and DFT finished it. No distortion of lower symmetry was looked for, except any that an order of spins or orbitals brings, so the crystal may be unstable against one.", "The values with spin–orbit coupling rest on a further run, with no atom moved. All the others leave it out.", "The hull is built from a list of measured and predicted phases of these elements, in the same method. Most of those were relaxed by a learned potential and then loosely by DFT, which in a few left the potential's cell as it was.", "In our tests the cohesive energies of 22 transition metals missed by 0.4 eV per atom on average, and a compound carries its elements' errors in proportion.", "The states at the Fermi level are averaged over about 0.1 eV.", "A label such as Cu1 counts that element's sites, in the structure's order.", "The formation energy is relative to hcp Hf, fcc Cu and fcc Al.", "Our list of phases has no other structure of this formula, so none was compared."], "values": {"formation_energy_eV_per_atom": -0.311, "energy_above_hull_meV_per_atom": 9, "cohesive_energy_eV_per_atom": 4.23, "band_gap_eV": 0.0, "states_at_fermi_level_per_eV_per_atom": 0.22, "unenhanced_sommerfeld_coefficient_mJ_per_K2_per_mol_of_atoms": 0.52, "density_g_per_cm3": 6.23, "volume_Å3_per_atom": 14.05, "magnetic_order": "none", "formation_energy_with_spin_orbit_eV_per_atom": -0.31, "band_gap_with_spin_orbit_eV": 0.0, "states_at_fermi_level_with_spin_orbit_per_eV_per_atom": 0.22, "dimensions_of_bonding": 3, "is_polar": true, "nearest_neighbours_Å": {"Cu–Al": 2.46, "Cu–Cu": 2.5, "Hf–Al": 2.93}, "neighbours": {"Hf": "10 Al at 2.93 to 3.13 Å and 10 Cu (4 at 3.20, 2 at 3.23 and 4 at 3.33 Å)", "Cu1": "4 Cu at 2.51 Å, 6 Al (2 at 2.53, 2 at 2.60 and 2 at 2.67 Å) and 2 Hf at 3.23 Å [distorted icosahedron]", "Cu2": "7 Al at 2.46 to 2.64 Å, 3 Cu (1 at 2.50, 1 at 2.51 and 1 at 2.53 Å) and 2 Hf at 3.20 and 3.33 Å [icosahedron]", "Al1": "4 Cu at 2.61 Å, 9 Al at 2.64 to 3.14 Å and 1 Hf at 2.94 Å", "Al2": "6 Cu (4 at 2.61 and 2 at 2.67 Å), 7 Al (1 at 2.64, 2 at 2.98 and 4 at 3.14 Å) and 1 Hf at 2.93 Å", "Al3": "4 Cu at 2.46 Å, 6 Al (2 at 2.60 and 4 at 2.73 Å) and 2 Hf at 3.13 Å [distorted icosahedron]", "Al4": "5 Cu (2 at 2.48, 1 at 2.53 and 2 at 2.55 Å), 5 Al at 2.60 to 2.98 Å and 2 Hf at 3.02 Å", "Al5": "5 Cu (2 at 2.55, 1 at 2.60 and 2 at 2.64 Å), 8 Al at 2.68 to 3.14 Å and 1 Hf at 2.94 Å"}, "lowest_mixture_of_other_formulas": [{"formula": "HfCu6Al6", "space_group": "Immm", "share_of_atoms": 0.667, "formation_energy_eV_per_atom": -0.34, "structure_is_from": "Alexandria"}, {"formula": "CuAl2", "space_group": "Fm-3m", "share_of_atoms": 0.231, "formation_energy_eV_per_atom": -0.211, "structure_is_from": "the Materials Project"}, {"formula": "HfAl3", "space_group": "I4/mmm", "share_of_atoms": 0.103, "formation_energy_eV_per_atom": -0.439, "structure_is_from": "the Materials Project"}], "energy_above_that_mixture_meV_per_atom": 9}, "structure": {"cell": {"a": 5.023, "b": 8.55, "c": 8.503}, "sites": [["Hf", "2a", 0, 0, 0], ["Cu", "2b", 0, 0.5, 0.262], ["Cu", "8e", 0.2486, 0.2535, 0.7416], ["Al", "2a", 0, 0, 0.3453], ["Al", "2a", 0, 0, 0.6555], ["Al", "2b", 0, 0.5, 0.72], ["Al", "4d", 0, 0.3046, 0.4854], ["Al", "4d", 0, 0.3434, 1.0001]], "relaxed_in": "r²SCAN", "before_relaxation": {"source": "a calculated one from the Alexandria database", "space_group": "Imm2", "cell": {"a": 5.066, "b": 8.659, "c": 8.564}, "sites": [["Hf", "2a", 0, 0, 0], ["Cu", "2b", 0, 0.5, 0.2595], ["Cu", "8e", 0.2487, 0.2542, 0.7404], ["Al", "2a", 0, 0, 0.3462], ["Al", "2a", 0, 0, 0.6544], ["Al", "2b", 0, 0.5, 0.7198], ["Al", "4d", 0, 0.3075, 0.4842], ["Al", "4d", 0, 0.3434, 0.9987]]}}, "notes_on_the_results": {"notes": ["The relaxed crystal is itself among the listed phases, one from Alexandria.", "No lower state came from starting with parallel or opposed spins."]}, "run_times": {"relaxation_and_ground_state": ["The learned potential PET-MAD, first guess at the structure, which DFT may not use (13 atoms): 17 s on 4 vCPUs (AMD EPYC).", "r²SCAN single point, 6 runs (13 atoms): from 8 s (192 k-points, light settings) to 25 s (180 k-points, spin-polarised, light settings) on 4 vCPUs (AMD EPYC), summing to 98 s.", "r²SCAN single point, 4 runs: from 12 s (13 atoms, 500 k-points) to 27 s (26 atoms, 96 k-points, spin-polarised, light settings) on 16 vCPUs (AMD EPYC), summing to 88 s.", "r²SCAN relaxation, 2 runs (13 atoms): 14 s (256 k-points, 5 steps) and 17 s (500 k-points, 4 steps) on 16 vCPUs (AMD EPYC).", "r²SCAN single point with band energies (13 atoms, 256 k-points, bands at 228 k-points): 20 s on 16 vCPUs (AMD EPYC).", "r²SCAN single point with density of states (13 atoms, 144 k-points, 1,152-point k-mesh for the density of states): 17 s on 16 vCPUs (AMD EPYC).", "r²SCAN+SOC single point with density of states (13 atoms, 144 k-points, 1,152-point k-mesh for the density of states): 50 s on 16 vCPUs (AMD EPYC).", "Together these used 63 vCPU-minutes."]}}